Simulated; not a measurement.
{"formula": "Y4AgAu2", "space_group": "R-3m", "property": "relaxed structure and formation energy", "method": {"name": "r²SCAN", "program": "our DFT code", "known_error": "On alloys and other crystals with few anions or none in our tests, it missed measured formation enthalpies by 0.05 eV per atom and volumes by 1.5% on average. Its competing phases and elements may have used any of our builds. Put on one zero, their energies agreed within 0.13 meV per atom in nine of ten, but about one magnetic run in fifty ended in another state."}, "notes": ["A learned potential took the relaxation's first steps, and DFT finished it. No distortion of lower symmetry was looked for, except any that an order of spins or orbitals brings, so the crystal may be unstable against one.", "The values with spin–orbit coupling rest on a further run, with no atom moved. All the others leave it out. In our tests on six compounds, our DFT code and VASP differed by 0.01 eV per atom on average in the coupling's effect on the formation energy.", "The hull is built from a list of measured and predicted phases of these elements, in the same method. Most of those were relaxed by a learned potential and then loosely by DFT, which in a few left the potential's cell as it was.", "In our tests the cohesive energies of 22 transition metals missed by 0.4 eV per atom on average, and a compound carries its elements' errors in proportion.", "The states at the Fermi level are averaged over about 0.1 eV.", "A label such as Y1 counts that element's sites, in the structure's order.", "The formation energy is relative to hcp Y (ferromagnetic in r²SCAN, unlike the real metal; the moments lower that metal by about 40 meV per Y atom), fcc Ag and fcc Au.", "Our list of phases has no other structure of this formula, so none was compared."], "values": {"formation_energy_eV_per_atom": -0.576, "energy_above_hull_meV_per_atom": 94, "cohesive_energy_eV_per_atom": 4.32, "band_gap_eV": 0.0, "states_at_fermi_level_per_eV_per_atom": 0.84, "unenhanced_sommerfeld_coefficient_mJ_per_K2_per_mol_of_atoms": 1.97, "density_g_per_cm3": 7.91, "volume_Å3_per_atom": 25.73, "magnetic_order": "none", "formation_energy_with_spin_orbit_eV_per_atom": -0.607, "band_gap_with_spin_orbit_eV": 0.0, "states_at_fermi_level_with_spin_orbit_per_eV_per_atom": 0.83, "dimensions_of_bonding": 3, "is_polar": false, "nearest_neighbours_Å": {"Y–Au": 2.97, "Y–Ag": 3.1}, "neighbours": {"Y1": "4 Au (1 at 2.97 and 3 at 3.08 Å), 1 Ag at 3.11 Å and 6 Y (3 at 3.52 and 3 at 3.54 Å)", "Y2": "4 Au (3 at 3.09 and 1 at 3.19 Å), 3 Ag at 3.10 Å and 6 Y (3 at 3.54 and 3 at 3.63 Å)", "Ag": "8 Y (6 at 3.10 and 2 at 3.11 Å) and 6 Au at 3.59 Å", "Au": "8 Y at 2.97 to 3.19 Å and 3 Ag at 3.59 Å"}, "lowest_mixture_of_other_formulas": [{"formula": "Y2Au", "space_group": "Pnma", "share_of_atoms": 0.429, "formation_energy_eV_per_atom": -0.709, "structure_is_from": "the Materials Project"}, {"formula": "YAg", "space_group": "Pm-3m", "share_of_atoms": 0.286, "formation_energy_eV_per_atom": -0.323, "structure_is_from": "the Materials Project"}, {"formula": "YAu", "space_group": "Cmcm", "share_of_atoms": 0.286, "formation_energy_eV_per_atom": -0.957, "structure_is_from": "the Materials Project"}], "energy_above_that_mixture_meV_per_atom": 94}, "structure": {"cell": {"a": 5.04, "c": 24.556}, "sites": [["Y", "6c", 0, 0, 0.1265], ["Y", "6c", 0, 0, 0.3774], ["Ag", "3a", 0, 0, 0], ["Au", "6c", 0, 0, 0.2474]], "relaxed_in": "r²SCAN", "before_relaxation": {"source": "a calculated one from the Alexandria database", "space_group": "R-3m", "cell": {"a": 5.062, "c": 24.783}, "sites": [["Y", "6c", 0, 0, 0.1267], ["Y", "6c", 0, 0, 0.3775], ["Ag", "3a", 0, 0, 0], ["Au", "6c", 0, 0, 0.2475]]}}, "notes_on_the_results": {"notes": ["No lower state came from starting with parallel or opposed spins."]}, "run_times": {"relaxation_and_ground_state": ["The learned potential PET-MAD, first guess at the structure, which DFT may not use (7 atoms): 18 s on 4 vCPUs (AMD EPYC).", "Our DFT code, r²SCAN single point, 16 runs: from 11 s (7 atoms, 64 k-points, spin-polarised) to 47 s (14 atoms, 98 k-points, spin-polarised, light settings) on 4 vCPUs (Intel Xeon), summing to 5.8 min.", "Our DFT code, r²SCAN relaxation (7 atoms, 256 k-points, 5 steps): 25 s on 4 vCPUs (Intel Xeon).", "Our DFT code, r²SCAN single point with band energies (7 atoms, 256 k-points, bands at 150 k-points): 23 s on 4 vCPUs (Intel Xeon).", "Our DFT code, r²SCAN single point with density of states (7 atoms, 108 k-points, 864-point k-mesh for the density of states): 23 s on 4 vCPUs (Intel Xeon).", "Our DFT code, r²SCAN+SOC single point with density of states (7 atoms, 108 k-points, 864-point k-mesh for the density of states): 11 s on 16 vCPUs (AMD EPYC).", "Together these used 32 vCPU-minutes."]}}